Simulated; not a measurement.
{"film": "amorphous In–Ga–Zn oxide (In:Ga:Zn = 10:1:1)", "defect": "one added Cl", "series": "Added Cl atoms in amorphous In–Ga–Zn oxide (In:Ga:Zn = 10:1:1), from site to site", "method": "Plane-wave PAW DFT in our DFT code, at the one k-point (¼, ¼, ¼) and at the film's own fixed lattice. r²SCAN found the structures, with the middle of a smooth cutoff at 330 eV in the searches and then at 540 eV. HSE06, DD-PBE0 and HISS are single points at those structures, at 510 eV. DD-PBE0 has 1/ε∞ = 0.25 of exact exchange, by the film's calculated ε∞, and HISS is a double range-separated hybrid. An even number of electrons was relaxed without spin, and then tested for a lower magnetic state in r²SCAN, but not in the hybrids. \"HSE06, relaxed\" is no single point, but has each structure converged again in HSE06. At each charge DFT relaxed starting structures about the site. Where a first round of those gave a form of the wanted sort, with an even number of electrons, a learned potential proposed more. The lowest form of that sort was taken, which needn't be the lowest in the cell. Where hops were searched, it then settled, step by step, into any lower minimum that it reaches with its charge kept, either over less than 0.2 eV or, if that minimum is no hop away, by a way no higher than its lowest hop. The film wasn't annealed about it. Only the ion Cl⁻ was searched, between the film's atoms or in the place of an O that it pushes out. The first starts lay within about 3.5 Å of the chosen O, and were followed wherever they relaxed to. A formation energy has the Fermi level at the same method's conduction edge, counts Cl from ½Cl₂ at rest, and has Kumagai and Oba's correction for a charge's images. The edges are from a 2×2×2 mesh through Γ. Electrons that spread over more than a quarter of the atoms are the band's, and give no value. Atoms' charges and spins, lengths and harmonic wavenumbers are r²SCAN's, the last with all but the defect's own atoms held. A free energy adds the ideal gases, those atoms' modes and an O₂'s spin states, less the chosen O's three modes for each O of the film that those atoms include or replace, and no other change in the film's vibrations or edges. To see whether the glass itself had relaxed, each of r²SCAN's forms was undone and relaxed, which can miss a gain. A form one hop away wasn't, and may include one. It's the end of a hop that was recorded, and others may end lower. In, Ga and Zn count as bonded to O, F or N within 2.65, 2.35 and 2.5 Å, and to Cl within 0.35 more. Two anions are bonded within 2.1 Å, or 2.3 with Cl. A metal's count of O leaves out an added O₂. Its bond to O is broken or made if it passes that length by 0.15 Å on both sides. Coordinates are in Å from the middle of the defect's anions, or from the O that has most of a lone hole, as are a form's distances to the chosen site and to other forms. The film's change leaves out any atom that is added or taken out, with its bonds.", "film's_making": "The film is modelled by 7 cubic, periodic and stoichiometric cells of 177 atoms, with no surface and no hydrogen of their own. A learned potential cooled each from a melt, at 30 K/ps from 1,900 to 700 K, at no pressure. Most compositions were cooled more slowly, but those like this one then tend to crystallise. 1 more of this film's cells was dropped for beginning to crystallise. r²SCAN relaxed the cells to zero pressure, though a cube keeps a shear stress of about 1 GPa, and aged them: it put a vacancy (neutral, and +2) or a proton at each O, or a hydride beside each metal atom, relaxed, undid that and relaxed again, and kept any form that was over 0.04 eV lower with no O–O or metal–metal bond. A wider search can still find lower ones. A sputtered or ALD film isn't made so, and its structure may differ.", "known_errors": "At 30 sites of ten such defects in three compositions, r²SCAN's search was repeated with up to twice the starts and other random shakes. Of their 55 forms, 51 kept their energy within 0.05 eV. The other four differed by 0.3 to 0.5 eV (20 to 35% of r²SCAN's mean gap), two each way, so a search can miss a lower form. In cells four times as large, relaxed again in r²SCAN at the lower cutoff and with no new search, 55 formation energies moved by 0.13 eV, and 39 levels by 0.12 (root mean squares; both about 9% of that gap). Those of charged added O, of two holes and of two trapped electrons moved by up to 0.5. At the same structures, 16 r²SCAN levels differed in VASP by 0.04 eV, and 47 formation energies by 0.08 (root mean squares; 3 and 6% of that gap).", "lab_check": "No energy or level of this defect in an amorphous film was compared with a measurement, so those and their trends with composition are unchecked. In crystals, the enthalpies of making ZnCl₂, GaCl₃ and InCl₃ from their metals' oxides and Cl₂, with O₂ given off, were compared with measured ones, at 298 K and with r²SCAN's harmonic modes. HSE06's were 0.06 eV off for each Cl (a root mean square; 25% of these small enthalpies), within our bar of 0.2 eV, r²SCAN's 28%, DD-PBE0's 24% and HISS's 9%. HSE06's changes between metals were off by 12% of the measured changes, within our bar of 50%. None has dispersion, which would lower these open crystals, so errors may cancel there. HSE06's gap of amorphous InGaZnO₄ is 21% under measured ones, and DD-PBE0's and HISS's are 8 to 9% over.", "cell": {"atoms": "In60 Ga6 Zn6 O105", "side_Å": 13.34, "film's_density_g/cm³": 6.57}, "site": "cell 1, site 141, an O that was chosen at random, apart from its cell's others", "cell's_gap_eV": {"r²SCAN": 1.03, "HSE06": 2.08, "DD-PBE0": 2.76, "HISS": 2.98, "HSE06, relaxed": 2.15}, "calculated_static_permittivity_in_the_correction": 14.6, "charges": [{"charge": "−1", "starting_structures": "54", "it_is": "a chloride ion", "its_anions": [{"atom": "Cl", "its_metals_(and_how_many_O_each_has)": "Zn at 2.37 Å (4 O), In at 2.72 Å (5 O)", "Bader_charge_e": -0.69}], "from_the_chosen_site_Å": 8.11, "film's_change": {"furthest_move": "O by 1.26 Å", "move_over_0.5_Å": "3 O", "bonds_made": "3 In–O"}, "atoms_within_3.5_Å_xyz": "Cl 0.00 0.00 0.00; Zn -0.30 -2.33 -0.32; In -0.89 -0.84 2.43; O -1.76 -2.31 1.07; O -0.63 1.19 2.98; Ga -0.57 3.23 -0.63; O 1.43 -1.04 2.83; O 0.96 -0.43 -3.19; O 0.87 3.21 0.48; O -1.51 2.33 -1.98", "its_own_atoms'_wavenumbers_cm⁻¹": [217, 158, 91], "formation_energy_eV": {"r²SCAN": -1.53, "HSE06": -1.21, "DD-PBE0": -1.53, "HISS": -1.67, "HSE06, relaxed": -1.26}, "of_which_the_images'_correction_in_r²SCAN_eV": 0.09, "to_add_for_a_free_energy_eV": {"against": "1 bar of Cl₂", "100 °C": 0.31}}], "note_on_the_runs": "A run of rough relaxations has up to four, with the time of all and the steps of the longest.", "run_times": ["rough r²SCAN relaxations of a search, in our DFT code, 16 runs (177 to 178 atoms): 85 to 1,372 s each on 4 vCPUs (AMD EPYC, Intel Xeon).", "relaxations with a learned potential, and not DFT (178 atoms): 9 s on one shared H100.", "r²SCAN relaxation and single point, in our DFT code (178 atoms): 377 s on 8 vCPUs (AMD EPYC 9755).", "single points in HSE06, DD-PBE0, HISS, with the search for lower states, in our DFT code (178 atoms): 67 s on one H100.", "HSE06 relaxation and single point, in our DFT code (178 atoms): 34 s on one H100.", "r²SCAN force constants by finite differences, in our DFT code, 2 runs (177 to 178 atoms): 258 to 310 s each on 8 vCPUs (AMD EPYC).", "the molecule Cl₂ in each method, with its modes, in our DFT code (2 atoms): 186 s on 8 vCPUs (Intel Xeon).", "rough r²SCAN relaxations of a search, in our DFT code (177 atoms): 66 s on 8 vCPUs (AMD EPYC).", "r²SCAN relaxation and single point, in our DFT code (177 atoms): 14 s on one H200.", "single points in HSE06, DD-PBE0, HISS, with the search for lower states, in our DFT code (177 atoms): 46 s on one H200.", "HSE06 relaxation and single point, in our DFT code (177 atoms): 21 s on one H200.", "single points in r²SCAN, HSE06, DD-PBE0, HISS, with the search for lower states, in our DFT code (177 atoms): 138 s on one H200.", "single points in HSE06, with the search for lower states, in our DFT code (177 atoms): 45 s on one H200."]}